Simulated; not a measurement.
{"formula": "LaPtAu", "space_group": "C2/m", "property": "plasma frequency and Fermi velocity", "method": {"name": "r²SCAN", "program": "The DFT code and BoltzTraP2 26.3.1", "known_error": "In our tests on 28 metals, its plasma frequencies missed the measured ones by 13% in the median and were mostly too high, most of all in the magnets Fe and FeSn, at 1.7 and 2.6 times the measured."}, "notes": ["BoltzTraP2 interpolated the bands from 1150 irreducible k-points. The sums over the Fermi surface are at 300 K, without spin–orbit coupling. The plasma frequency is Drude's, unscreened. All electrons are taken to have one mean free path λ, which isn't calculated. Correlations that make electrons heavier are left out."], "caution": "The crystal's structure or ground state is in some doubt; see the notes after the results.", "structure": {"cell": {"a": 10.507, "b": 4.26, "c": 7.458, "beta": 124.69}, "sites": [["La", "4i", 0.0509, 0, 0.2997], ["Pt", "4i", 0.3485, 0, 0.3325], ["Au", "4i", 0.3372, 0, 0.922]], "relaxed_in": "r²SCAN", "starting_structure": "a calculated one from the Alexandria database"}, "values": {"plasma_frequency_eV": 3.8, "rms_fermi_velocity_1e5_m_per_s": 4.88, "resistivity_times_mean_free_path_1e-16_ohm_m2": 17.8, "lowest_plasma_frequency_eV": 3.23, "highest_plasma_frequency_eV": 4.06, "resistivity_times_mean_free_path_along_best_axis_1e-16_ohm_m2": 15.7, "resistivity_times_mean_free_path_along_worst_axis_1e-16_ohm_m2": 24.3}, "ground_state": {"method": "r²SCAN", "program": "dft", "energy_above_hull_meV_per_atom": 19, "magnetic_order": "none"}, "notes_on_the_results": {"notes": ["The plasma frequency is 4.06 eV at 16° from [101], 4.04 along b and 3.23 at 7° from [10−1], with a root mean square of 3.80. On their own k-mesh, these sums have 0.53 states per eV and atom at the Fermi level.", "The resistivity times λ is 15.7 × 10⁻¹⁶ Ω m² at 15° from [101], 15.8 along b and 24.3 at 8° from [10−1], with a harmonic mean of 17.8.", "The remaining notes are on the crystal's structure and ground state.", "The crystal lies 19 meV per atom above another structure of this formula, one from our own calculations in space group Pnma."]}, "run_times": {"this_property": ["r²SCAN single point with band energies, 5 runs (6 atoms, 360 k-points): from 7 s (bands at 164 k-points) to 18 s (bands at 320 k-points) on 16 vCPUs, summing to 60 s.", "BoltzTraP2, band interpolation and Boltzmann transport, 3 runs (6 atoms, 4 bands): from 4 s (164 irreducible k-points) to 6 s (1,150 irreducible k-points) on 4 vCPUs (AMD EPYC), summing to 14 s.", "Together these used 17 vCPU-minutes."]}}